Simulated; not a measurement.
{"subject": "Segregation of F as an interstitial to the coincidence interface of tetragonal MoSi2(110) with β-Si3N4(0001)", "series": ["Guests as interstitials at the coincidence interface of tetragonal MoSi2(110) with β-Si3N4(0001), in which the guest changes", "F as an interstitial at the interfaces of MoSi2 (C11b), in which the other material or the faces that meet changes"], "method": "Plane-wave PAW r²SCAN, at a cutoff of 570 eV, with no spin–orbit coupling, zero-point energy or entropy. The periodic cell has 110 sites and one guest for every 0.53 nm² of the interface, 7.8 Å from its images. Its size is fixed, and its second interface, whose atoms are held, is 13.6 Å away across the MoSi2. The learned potential PET-MAD proposed forms at the interface from 66 starts. r²SCAN relaxed 6 of those forms, mostly the likeliest to be lowest. The perfect crystal, in a cell of 81 sites, was searched likewise. Throughout, the perfect crystal included, the guest is an added atom. It may prefer another sort of site, which isn't compared here. A guest beside a vacancy wasn't tried, and a large one may lie lower there. Nor was it tried on the sites of the Si3N4 or inside that, where it may lie lower. Relaxations ran to 0.015 eV/Å, looser than the program's default, on 6 k-points with a Gaussian smearing of 0.25 eV. Each energy is a single point on 42 k-points, at a smearing of 0.15 eV, with a search for lower electronic states, extrapolated to no smearing. In those the program solves a few k-points and interpolates to the rest, which isn't its default, and the search's trials take a coarser mesh. The other cells' meshes are about as dense. The other methods are such single points on r²SCAN's lowest structures, scaled to their own volume of MoSi2: PBEsol (510 eV, lengths × 0.9978) and RPBE (510 eV, lengths × 1.0101). Neighbours are an element's atoms up to 1.25 times as far as its nearest. A segregation energy is a form's energy less that of the guest's lowest form in the perfect crystal, so a negative one means that the interface binds it. The perfect crystal's lowest form was also relaxed in r²SCAN in a cell of 432 sites. That changes its lowest energy by -0.17 eV in r²SCAN, -0.16 eV in PBEsol and -0.16 eV in RPBE, and the segregation energies count from there. Whether the guest would dissolve or precipitate isn't tested.", "known_errors": "In our tests on 6 cases at interfaces, twice the area moved the lowest segregation energy by 0.04 eV on average (8% of the mean size, and at most 0.11 eV), and the change in the work of separation by 0.07 eV on average (8% of the mean size, and at most 0.18 eV). Harder searches on other potentials found a form over 0.05 eV lower, in the bulk or at the interface, in none of 20 random cases, and on the faces in 4 of 20. None of those tests had a compound wire or SiO2. An added guest in a conducting compound has many forms. In MoSi2 and WSi2 a defect's energy can converge slowly with the cell's size. So a weak binding's sign may differ at a lower coverage. ", "lab_check": "Too few measurements could be compared to pass or fail our segregation energies at interfaces. Against the only one, a loosely measured enthalpy at Al's interface with Al₂O₃, r²SCAN bound the guest too weakly, by 57% of the measured size.", "clean_interface": {"method": "r²SCAN", "surface_cells_of_wire_and_partner": [3, 1], "angle_between_their_shortest_lattice_vectors_deg": 29.9, "wire_strain_percent": 0, "partner_principal_strains_percent": [3.1, 2.8], "wire_thickness_A": 13.6, "partner_thickness_A": 12.1, "wire_atoms_in_a_full_layer": 9, "wire_atoms_added_at_the_interface": 0, "wires_outer_layers": [{"atoms": 9, "spacing_from_the_partners_first_layer_A": 2.05}], "pairs_across_the_interface": {"Mo-N": {"shortest_A": 2.8}, "Mo-Si": {"shortest_A": 2.46, "within_3.18_A": {"pairs_per_nm2": 5.6, "mean_A": 2.51}}, "Si-N": {"shortest_A": 1.77, "within_2.18_A": {"pairs_per_nm2": 7.5, "mean_A": 1.89}}, "Si-Si": {"shortest_A": 2.51, "within_2.66_A": {"pairs_per_nm2": 7.5, "mean_A": 2.57}}}, "work_of_separation_J_m2": 2.25, "work_of_adhesion_against_a_perfect_face_J_m2": 2.25, "work_of_parting_one_layer_within_the_wire_J_m2": 3.57, "found_by": "learned potentials' searches over translations and the number of the wire's formula units, with the lowest forms relaxed in r²SCAN. The orientation and termination were chosen, and the interface was kept sharp."}, "in_the_perfect_crystal": [{"form": "interstitial", "r²SCAN": {"nearest_site_of_the_clean_cell_A": 0.96, "guest_to_neighbours_A": {"Si": [1.57], "Mo": [1.97]}, "guest_Voronoi_volume_A3": 10.6, "largest_move_of_the_host_A": 0.62, "guest_Bader_charge_e": -0.98}}, {"form": "interstitial", "r²SCAN": {"nearest_site_of_the_clean_cell_A": 1.03, "guest_to_neighbours_A": {"Si": [1.68], "Mo": [2.13, 2.13]}, "guest_Voronoi_volume_A3": 10.2, "largest_move_of_the_host_A": 0.65, "guest_Bader_charge_e": -0.97, "above_the_lowest_eV": 0.08}}], "at_the_interface": [{"form": "interstitial, 0.5 Å from the plane, towards the Si3N4", "such_places_per_nm2": 1.88, "r²SCAN": {"nearest_site_of_the_clean_cell_A": 1.45, "guest_to_neighbours_A": {"Si": [1.65], "Mo": [2.01]}, "guest_Voronoi_volume_A3": 12.5, "largest_move_of_the_host_A": 0.74, "guest_Bader_charge_e": -0.88, "segregation_energy_eV": -5.03}}, {"form": "interstitial, 0.5 Å from the plane, towards the Si3N4", "such_places_per_nm2": 1.88, "r²SCAN": {"nearest_site_of_the_clean_cell_A": 1.35, "guest_to_neighbours_A": {"Si": [1.65], "Mo": [2.0]}, "guest_Voronoi_volume_A3": 12.4, "largest_move_of_the_host_A": 0.62, "guest_Bader_charge_e": -0.87, "segregation_energy_eV": -4.89}}, {"form": "interstitial, 0.8 Å from the plane, towards the Si3N4", "such_places_per_nm2": 1.88, "r²SCAN": {"nearest_site_of_the_clean_cell_A": 2.06, "guest_to_neighbours_A": {"Si": [1.69]}, "guest_Voronoi_volume_A3": 14.4, "largest_move_of_the_host_A": 0.37, "guest_Bader_charge_e": -0.91, "segregation_energy_eV": -4.8}}, {"form": "interstitial, on the plane", "such_places_per_nm2": 1.88, "r²SCAN": {"nearest_site_of_the_clean_cell_A": 1.56, "guest_to_neighbours_A": {"Si": [1.68], "Mo": [2.25]}, "guest_Voronoi_volume_A3": 13.8, "largest_move_of_the_host_A": 0.74, "guest_Bader_charge_e": -0.91, "segregation_energy_eV": -4.77}}, {"form": "interstitial, on the plane", "such_places_per_nm2": 1.88, "r²SCAN": {"nearest_site_of_the_clean_cell_A": 1.57, "guest_to_neighbours_A": {"Si": [1.73], "Mo": [2.17]}, "guest_Voronoi_volume_A3": 12.7, "largest_move_of_the_host_A": 0.35, "guest_Bader_charge_e": -0.91, "segregation_energy_eV": -4.69}}, {"form": "interstitial, on the plane", "such_places_per_nm2": 1.88, "r²SCAN": {"nearest_site_of_the_clean_cell_A": 1.37, "guest_to_neighbours_A": {"Si": [1.68], "Mo": [2.3]}, "guest_Voronoi_volume_A3": 13.9, "largest_move_of_the_host_A": 0.69, "guest_Bader_charge_e": -0.91, "segregation_energy_eV": -4.42}}], "lowest_form": {"segregation_energy_eV": {"r²SCAN": -5.03, "PBEsol": -4.71, "RPBE": -4.73}, "agreement": "The methods agree on the sign. In r²SCAN, PBEsol and RPBE the interface binds the guest. They span 0.32 eV, or 6% of the largest."}, "cohesion": {"method": "The cell is parted between its two materials by 13 Å of vacuum, with a dipole correction, and relaxed. The change in the work of separation is the guest's energy on the faces less that in its lowest form at the interface (Rice and Wang's measure), so a positive one strengthens it and a negative one embrittles it. This is ideal brittle parting, with no plasticity, and it matters only as far as the guest gathers there. r²SCAN relaxed 4 of the potential's forms on the faces. The two materials stay joined at the cell's second interface.", "lab_check": "This sort missed its lab check, of the sign of a guest's effect on adhesion. With the guest in the lowest form that counted on either face, r²SCAN (in some cases r²SCAN+rVV10) had the right sign in 12 of 13 cases where it lowers a measured adhesion, and in 6 of 11 where it raises one (3 of 11 before we found values on oxides' faces unsound, and stopped counting them). With the guest kept on the wire's face those were 9 of 13 and 9 of 11. Most of the measurements are loose, and a bare face can be far more reactive than a real one.", "doubts": ["Some of these results are doubtful; see the notes after them."], "with_the_guest_on_the_face_of_the_wire": {"form": "added, 2.0 Å beyond the outermost plane of the face of MoSi2", "r²SCAN": {"guest_to_neighbours_A": {"Si": [1.65]}, "largest_move_of_the_host_A": 0.34, "guest_Bader_charge_e": -0.9, "change_in_work_function_eV": 0.6, "segregation_energy_eV": -6.12}, "change_in_work_of_separation_eV_per_guest": {"r²SCAN": -1.09, "PBEsol": -1.45, "RPBE": -1.47}, "at_this_coverage": {"r²SCAN": {"J_m2": -0.33, "percent_of_the_clean_work": -14.6}}, "agreement": "The methods agree on the sign. In r²SCAN, PBEsol and RPBE it lowers the work of this parting, which isn't the easiest. They span 0.38 eV, or 26% of the largest."}, "with_the_guest_on_the_face_of_the_other_material": {"form": "added, 1.1 Å beyond the outermost plane of the face of Si3N4", "r²SCAN": {"guest_to_neighbours_A": {"Si": [1.57]}, "largest_move_of_the_host_A": 0.36, "guest_Bader_charge_e": -0.87, "change_in_work_function_eV": 1.13, "segregation_energy_eV": -6.79}, "change_in_work_of_separation_eV_per_guest": {"r²SCAN": -1.76, "PBEsol": -1.95, "RPBE": -1.99}, "at_this_coverage": {"r²SCAN": {"J_m2": -0.53, "percent_of_the_clean_work": -23.6}}, "agreement": "The methods agree on the sign. In r²SCAN, PBEsol and RPBE it lowers the work of separation of the interface. They span 0.23 eV, or 12% of the largest."}, "notes_on_the_results": {"doubts": ["So its faces are metastable, and the value of a guest that disturbs them is unsure by up to about 0.3 eV.", "The bare Si3N4 is rough and soft. "]}}, "structure": {"about": "The lowest form at the interface, relaxed in r²SCAN, in Å, from the guest outwards. The interface is normal to z.", "cell": [[6.765, 3.918, 0.0], [-6.787, 3.918, 0.0], [-1.081, -1.004, 25.682]], "atoms": "F 0.00 0.00 0.00; Si 1.30 0.26 0.98; Mo -0.02 0.26 -1.99; N 0.22 0.37 2.27; Si -1.53 0.63 1.96; N 2.34 -1.03 0.50; N -1.99 1.61 0.58; N 0.03 -2.54 0.68; N 2.13 1.70 0.70; Si -2.23 1.44 -1.23; N -2.18 -1.03 1.83; Si 2.37 -1.06 -1.56; Si -0.18 -2.86 -1.01; Si -2.32 -0.99 -1.84; Si 2.44 1.84 -1.06; Si -1.10 -2.42 1.98; Si 0.03 2.75 -1.89; Si 1.78 -2.78 0.55; Si 1.31 0.42 3.59; N -1.96 1.48 3.43; N -0.11 -2.47 3.43; Si -1.21 -0.28 -4.04; N 2.35 -1.00 3.40; Si 4.19 -0.66 0.53; Si 1.10 1.05 -4.04; Mo 1.08 -1.55 -4.01; N 2.34 1.85 3.46; Si -3.93 -1.26 1.98; Si 1.65 -2.65 3.43; Mo 4.44 0.32 -1.80; Mo -1.19 2.33 -4.04; Mo -4.59 0.32 -1.79; N 0.32 0.44 4.98; N -4.57 0.37 2.05; Si -1.18 -2.89 -3.95; N 4.61 0.10 2.04; Si -1.44 0.61 4.86; Si 3.34 -0.27 -3.94; Si -3.45 1.04 -3.93; N -2.14 -1.02 4.83; Si 4.12 -0.82 3.43; Mo -3.43 -1.58 -4.05; Si -1.09 -2.45 4.85; Mo -0.07 0.41 -6.26; Si -3.90 -1.20 4.86; Si 1.34 0.41 6.37; Si -0.07 -2.19 -6.20; Si 2.18 -0.89 -6.19; Si -2.34 -0.90 -6.22; N 4.64 0.02 4.86; N -4.64 0.41 4.87; N -1.92 1.47 6.29; N -0.09 -2.47 6.28; N 2.38 -1.02 6.33; Si 2.18 1.72 -6.25; Si -2.34 1.72 -6.22; Si -0.09 3.02 -6.20; Si -5.70 -0.25 -3.96; N 2.37 1.85 6.28; Si 1.67 -2.64 6.30; Si 4.15 -0.83 6.30; Mo 4.44 0.41 -6.23; Mo -4.60 0.42 -6.23; N 0.34 0.40 7.78; Si -1.41 0.59 7.71; N -2.12 -1.03 7.75; Si -1.06 -2.46 7.72; Si -1.22 -0.21 -8.50; Si 1.02 1.09 -8.48; Mo 1.04 -1.52 -8.43; Si -3.88 -1.22 7.70; Mo -1.24 2.40 -8.44; N -4.60 0.40 7.71; N 4.66 0.03 7.71; Si 3.30 -0.21 -8.46; Si -3.49 1.09 -8.45; Si 1.03 3.71 -8.47; Si 1.33 0.36 9.22; Mo 3.29 2.40 -8.45; N -1.92 1.50 9.08; N 0.00 -2.45 9.10; N 2.38 1.77 9.07; N 2.40 -1.04 9.28; Si 1.74 -2.67 9.16; Si 4.15 -0.80 9.15; Si 5.55 1.09 -8.43; N 0.29 0.48 10.63; Mo -0.12 0.46 -10.67; Si -1.49 0.72 10.57; N -2.09 -1.03 10.58; Si -0.13 -2.16 -10.66; Si -0.92 -2.44 10.58; Si 2.16 -0.84 -10.65; Si 2.14 1.78 -10.72; Si -2.38 -0.84 -10.79; Si -2.38 1.75 -10.70; Si -0.14 3.07 -10.70; Si -3.85 -1.34 10.50; N -4.50 0.28 10.48; N 4.70 0.16 10.46; Mo 4.40 0.48 -10.63; Mo -4.63 0.46 -10.64; Si 0.10 0.05 12.42; Si -2.26 -1.16 12.60; Mo 0.98 -1.46 -12.74; Si 4.43 0.00 12.20; Mo 2.15 1.50 12.73; Mo -1.25 2.44 -12.82; Si -4.81 0.27 12.23; Si 3.32 -0.17 -12.78; Si 0.97 3.82 -12.81"}, "run_times": ["relaxations with the learned potential PET-MAD, which propose the guest's sites, 4 runs (81 to 110 atoms): 117 to 240 s each on 16 vCPUs (AMD EPYC, Intel Xeon).", "r²SCAN relaxation, 42 runs (81 to 111 atoms): 83 to 1,007 s each on 8 vCPUs (AMD EPYC, Intel Xeon).", "r²SCAN single point, with a search for lower electronic states, in the DFT code, 12 runs (81 to 111 atoms): 350 to 2,027 s each on 8 vCPUs (AMD EPYC, AMD EPYC 9755, Intel Xeon).", "PBEsol stresses of the perfect crystal, for its lattice, in the DFT code (3 atoms): 20 s on 16 vCPUs (AMD EPYC).", "PBEsol single point, with a search for lower electronic states, in the DFT code, 8 runs (81 to 111 atoms): 134 to 730 s each on 8 vCPUs (AMD EPYC, Intel Xeon).", "RPBE stresses of the perfect crystal, for its lattice, in the DFT code (3 atoms): 19 s on 16 vCPUs (AMD EPYC).", "RPBE single point, with a search for lower electronic states, in the DFT code, 8 runs (81 to 111 atoms): 151 to 730 s each on 8 vCPUs (AMD EPYC, Intel Xeon).", "r²SCAN single point, with a search for lower electronic states, in the DFT code, 4 runs (110 to 111 atoms): 628 to 2,785 s each on 16 vCPUs (AMD EPYC, Intel Xeon).", "PBEsol single point, with a search for lower electronic states, in the DFT code (111 atoms): 397 s on 16 vCPUs (Intel Xeon).", "RPBE single point, with a search for lower electronic states, in the DFT code (111 atoms): 692 s on 16 vCPUs (Intel Xeon).", "rev-vdW-DF2 stresses of the perfect crystal, for its lattice, in the DFT code (3 atoms): 36 s on 16 vCPUs (Intel Xeon).", "rev-vdW-DF2 single point, with a search for lower electronic states, in the DFT code, 2 runs (81 to 82 atoms): 183 to 249 s each on 8 vCPUs (AMD EPYC, Intel Xeon).", "r²SCAN relaxation (433 atoms): 38 s on one H100.", "r²SCAN single point, with a search for lower electronic states, in the DFT code, 2 runs (432 to 433 atoms): 63 to 85 s each on one H100.", "PBEsol single point, with a search for lower electronic states, in the DFT code, 2 runs (432 to 433 atoms): 28 to 42 s each on one H100.", "RPBE single point, with a search for lower electronic states, in the DFT code, 2 runs (432 to 433 atoms): 26 to 42 s each on one H100.", "rev-vdW-DF2 single point, with a search for lower electronic states, in the DFT code, 2 runs (432 to 433 atoms): 29 to 45 s each on one H100."]}